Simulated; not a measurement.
{"formula": "Zn3TeSe2", "space_group": "Cc", "property": "self-trapping of a carrier as a small polaron", "of": {"carrier": "electron"}, "method": {"name": "r²SCAN+rVV10 supercell at one k-point, searched from several distortions in PBEsol, with the carrier's self-interaction avoided by taking its energy from an orbital of the distorted, neutral cell and its forces from a run with a twentieth of it", "program": "VASP 6.6.1, with our DFT code for the permittivities", "known_error": "In 34 cases in oxides and halides, of which only three were free holes, it agreed with measurement on whether a carrier traps itself."}, "notes": ["A starting distortion around a single atom was calculated for Zn, and for no other element.", "Only a few of the crystal's bonds and sites were distorted, so a trap elsewhere isn't ruled out.", "The values leave out spin–orbit coupling.", "The remaining notes are on the crystal's structure and ground state.", "The gap in r²SCAN+rVV10 is typically 20 to 30% too narrow, by our tests.", "With spin–orbit coupling a gap in r²SCAN+rVV10 is usually too narrow, so it needn't be nearer the real one than the gap without."], "values": {"trapping_energy_eV": 0.0}, "structure": {"cell": {"a": 7.088, "b": 12.278, "c": 7.086, "beta": 109.43}, "sites": [["Zn", "4a", 0, 0.0824, 0], ["Zn", "4a", 0.0215, 0.2409, 0.5016], ["Zn", "4a", 0.0264, 0.4066, 0.0202], ["Te", "4a", 0.3911, 0.0853, 0.1315], ["Se", "4a", 0.39, 0.2541, 0.6326], ["Se", "4a", 0.3912, 0.4172, 0.1319]], "relaxed_in": "r²SCAN+rVV10", "starting_structure": "a calculated one from the Alexandria database"}, "ground_state": {"method": "r²SCAN+rVV10", "program": "our DFT code", "energy_above_hull_meV_per_atom": 14, "magnetic_order": "none"}, "notes_on_the_results": {"notes": ["The supercell has 48 atoms, and its images lie 10.8 Å apart. In that cell, at one mean-value k-point, away from Γ, VASP relaxed four starting distortions with PBEsol, in which none bound the electron, and then the likeliest of them with r²SCAN+rVV10. In r²SCAN+rVV10, at that k-point, the undistorted cell's lowest empty orbital is 48% on Zn, 36% on Se and 16% on Te, counting only what lies within spheres about the atoms, which would miss much of it if it is s-like.", "No self-trapped electron was found. From the likeliest starting structure it spread too far to count as localised in both functionals, even when the forces that it exerts on the atoms were artificially increased. So the trapping energy is given as 0. A large polaron, wider than the cell, isn't ruled out."]}, "run_times": {"this_property": ["Our DFT code, r²SCAN single point (12 atoms, 36 k-points): 19 s on 4 vCPUs (Intel Xeon Platinum 8259CL).", "Our DFT code, r²SCAN single point (12 atoms, 135 k-points): 13 s on 16 vCPUs (Intel Xeon).", "Our DFT code, r²SCAN single point with band energies (12 atoms, 36 k-points, bands at 64 k-points): 9 s on 16 vCPUs (AMD EPYC).", "Our DFT code, r²SCAN single point with band energies (12 atoms, 36 k-points, bands at 5 k-points): 10 s on 4 vCPUs (AMD EPYC).", "Our DFT code, r²SCAN DFPT Γ-point phonons, permittivity and Born charges with their ground state (12 atoms, 60 k-points, 6×6×6 k-mesh for the density and further k-points of its own for the field's response): 10 s on one H100 GPU.", "pydefect, finite-size charge corrections: 3 s on 4 vCPUs (AMD EPYC)."]}}